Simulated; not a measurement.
{"formula": "Ho3ReB7", "space_group": "Cmcm", "property": "barrier to an atom's migration", "of": {"atom": "B", "mechanism": "interstitial", "path": "the easiest"}, "method": {"name": "r²SCAN in a supercell, on paths from nudged elastic bands in the learned potential PET-OMat", "program": "Our DFT code, with UPET 0.3.1 and ASE 3.30 for the paths", "known_error": "For self-interstitials in our tests, plain r²SCAN was within 0.06 eV of the measured barrier in four pure metals, and 0.8 eV above it in platinum."}, "notes": ["The barrier is the least energy, above the lowest form of one isolated interstitial, at which the hops that were found join into an endless path. The energy to make the interstitial, its binding to other defects, and zero-point motion are left out.", "The supercell has 66 atoms and repeats every 9.3 Å, with the crystal's lattice held. The interstitial is neutral, since the crystal is a metal.", "The potential's own figures, the hops' lengths and the size corrections come from structures that the learned potential PET-OMat relaxed and DFT didn't. The potential was trained on PBE.", "Each energy has its own size correction, for the strain between the defect and its periodic copies, which the potential finds in a cell of 264 atoms.", "PET-OMat takes no spins as input, and learned mostly from parallel ones.", "The search follows a limited number of forms and hops, and can miss a lower path.", "Fixed settings of the search for hops, unless a run says otherwise: BFGS relaxes the defect's forms to 0.015 eV/Å or for 150 steps, whichever comes first. Each hop is first relaxed halfway along, in up to 5 of the roomiest ways past the atoms in between. Only hops that may bear on a barrier, and a few more, get a band, by one of those ways. Another way gets one only if its middle lies below that band's top, so a lower way can be missed. A band starts with 5 to 9 images between its ends, and has springs of 1 eV/Å² and the improved tangent. FIRE moves it to 0.3 eV/Å or for 25 steps, and then, with its top image climbing and looser limits for the others, to 0.04 eV/Å or for 80 steps. A band that passes a resting place is split there. A top image that hasn't settled is then moved on its own, by BFGS. A hop is given up if its ends relax to other places, if over 0.12 eV/Å is left on its top image, or if an atom jumps over 2.2 Å between images. In a larger cell BFGS relaxes each form and saddle to 0.01 eV/Å or for 110 steps, with a saddle kept from moving along its unstable mode, or along its band if none is found. It counts as lost there if its fastest atom's distance to one of its 4 nearest neighbours changes by over 0.3 Å. Any band still running 120 minutes into the search is stopped, and so is any relaxation at 180 minutes.", "Fixed settings of the denser bands in PET-OMat: up to 12 hops that still have no saddle, and may decide the easiest path or the barrier that was asked for, get such bands from two starts, and keep the lower. Those have 7 to 35 images between their ends, whatever number the run has set, and springs of 5 eV/Å². FIRE moves them whole for up to 250 steps, and only then do their top images climb, by BFGS. They are given up 220 minutes into the search, and in this potential the search's other two limits on time are 180 minutes longer than usual.", "Fixed settings of DFT's correction of a hop: it takes up to 10 quasi-Newton steps, which start from the potential's force constants and move no atom over 0.2 Å. They end once the next is predicted to change the energy by under 0.02 eV, or 0.06 after the last that is allowed, and that change is added. A saddle whose first forces reach 0.15 eV/Å (rms) is also tested by a step off it, if any step is left.", "The values leave out spin–orbit coupling.", "The remaining notes are on the crystal's structure and ground state.", "Ho is calculated as trivalent, with its 4f electrons held in the core, so their moment and levels are left out. Its PAW file is pslibrary's, regenerated with an added f projector that was set by agreement with VASP."], "caution": "The crystal's structure or ground state is in some doubt; see the notes after the results.", "structure": {"cell": {"a": 3.515, "b": 15.692, "c": 9.309}, "sites": [["Ho", "4c", 0, 0.2421, 0.25], ["Ho", "8f", 0, 0.1051, 0.5597], ["Re", "4c", 0, 0.0531, 0.25], ["B", "4c", 0, 0.456, 0.25], ["B", "8f", 0, 0.2727, 0.5342], ["B", "8f", 0, 0.368, 0.6504], ["B", "8f", 0, 0.4797, 0.5955]], "relaxed_in": "r²SCAN", "starting_structure": "a calculated one from the Materials Project"}, "values": {"barrier_eV": 0.04, "path_crosses_the_crystal": "along a", "hops_calculated_in_DFT": [{"between": "two like interstitial sites", "atoms_move_by_Å": [1.0, 1.0], "saddle_above_the_lowest_form_eV": 0.04}], "neighbours_of_the_atom_that_moves_farthest": {"at_the_limiting_saddle": "2 B at 1.47 to 1.59 Å", "nearest_other_atom_there": "B at 2.15 Å", "nearest_B_when_it_is_on_its_lattice_site": "3 at 1.84 to 2.00 Å"}, "size_correction_in_the_barrier_eV": 0.0, "by_the_learned_potential_alone": {"barrier_eV": 0.06, "energies_along_the_limiting_hop_without_size_correction_eV": [0.0, 0.02, 0.05, 0.06, 0.06, 0.03, 0.0], "limiting_hop_bows_by_Å": 0.0}}, "ground_state": {"method": "r²SCAN", "program": "our DFT code", "energy_above_hull_meV_per_atom": 0, "magnetic_order_without_4f_moments": "ferromagnetic", "kind_of_order_is_decided_in_this_method": false}, "notes_on_the_results": {"notes": ["As the potential relaxes it, without DFT, the interstitial is at (0.25, 0.25, 0.00), with 2 B at 1.51 Å.", "The interstitial and the saddle were both started with a spin, and ended with none.", "On the potential's interstitial and saddle, r²SCAN found forces of 0.15 eV/Å (rms). Relaxing them in r²SCAN moved atoms by up to 0.12 Å. That took 1 step for the interstitial and 4 steps for the saddle.", "Of 34 candidate hops, the potential has a finished band for 8. The search dropped 7 of the 34 beforehand, for lying over about 5 eV halfway or for sliding to another resting place. With no correction for the cell's size, it has the limiting hop's top at 0.06 eV. The lowest hops that this calculation left to the potential are one in which 2 atoms move, but not in step, by 5.64 and 1.00 Å, with its top at 2.94 eV; one in which 2 atoms move together, by 5.06 and 1.00 Å, at 2.94 eV; one in which 2 atoms move together, by 4.44 and 1.00 Å, at 2.94 eV. Those with no finished band include one in which 2 atoms move, by 4.97 and 3.85 Å, whose roughly relaxed middle lies at 0.22 eV.", "No barrier is given for all three directions, since the search in the learned potential failed to reach the saddle of a hop that may decide the barrier.", "In the supercell the potential has 0.06 eV for the saddle that limits its own easiest path, and on the same structures, with no atom moved, a second potential, MACE-MPA-0, has 0.11 eV.", "The remaining notes are on the crystal's structure and ground state.", "The magnetic order is undecided, since the lowest states are too close to rank with confidence. DFT often gives a metal weak moments, outside its 4f shells, that the real one lacks, so this one's may not be real. In the real crystal, ordered 4f spins can induce such weak moments, and set their order.", "A further run with spin–orbit coupling ended with markedly other moments than the ground state's, which may or may not be the coupling's doing."]}, "run_times": {"this_property": ["The learned potential PET-OMat, relaxations and nudged elastic bands for an interstitial's hops, then single points of the smaller cell in MACE-MPA-0 (67 atoms, at least 8 paths, minima and saddles relaxed again with 265 atoms): 98 min on 16 vCPUs (Intel Xeon).", "The learned potential PET-OMat, finite-difference Hessian to precondition DFT's steps, 2 runs (67 atoms): 63 to 64 s each on 4 vCPUs (AMD EPYC).", "Our DFT code, r²SCAN single point, 13 runs (67 atoms, 72 k-points, spin-polarised): 3.0 to 9.2 min each on 16 vCPUs, summing to 72 min.", "Together these used 45 vCPU-hours."]}}